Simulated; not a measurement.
{"formula": "AlH3", "space_group": "R-3c", "property": "relaxed structure and ground state", "method": {"name": "r²SCAN+rVV10", "program": "dft", "in_general": "The crystal is relaxed with density functional theory in a plane-wave PAW code, using r²SCAN+rVV10, with spin. That is r²SCAN, a meta-GGA functional, with the nonlocal rVV10 term for dispersion forces. DFT starts from a learned potential's guess (PET-MAD or PET-OMat) where that lies near the starting structure, and from the starting structure too where the guess goes far. A few collinear magnetic orders are tried wherever a moment survives, and the relaxation keeps the starting symmetry unless such an order lowers it. All this is at 0 K, for perfectly ordered crystals, without zero-point energy, spin–orbit coupling or a Hubbard U."}, "structure": {"cell": {"a": 4.396, "c": 11.753}, "sites": [["Al", "6b", 0, 0, 0], ["H", "18e", 0.366, 0, 0.25]], "relaxed_in": "r²SCAN+rVV10", "starting_structure": "a calculated one from the Materials Project", "before_relaxation": {"space_group": "R-3c", "cell": {"a": 4.407, "c": 11.711}, "sites": [["Al", "6b", 0, 0, 0], ["H", "18e", 0.3674, 0, 0.25]]}}, "values": {"volume_Å3_per_atom": 8.19, "density_g_per_cm3": 1.52, "formation_energy_eV_per_atom": -0.079, "cohesive_energy_eV_per_atom": 2.77, "band_gap_eV": 3.12, "least_direct_gap_eV": 3.22, "magnetic_order": "none"}, "notes_on_the_results": {"notes": ["Relaxed AlH₃: space group R-3c, 8 atoms in the primitive cell, 8.19 Å³ per atom, 1.52 g/cm³", "Neighbours: Al has 6 H at 1.71 Å [AlH₆ octahedron]. H has 2 Al at 1.71 Å (140° apart). The shortest Al–Al distance is 3.21 Å.", "Formation energy: −0.079 eV per atom, from fcc Al (space group Fm-3m) and H₂ molecules.", "Cohesive energy: 2.77 eV per atom, from free atoms. The elements' own are Al 3.74, H 2.34.", "Magnetism: no moments survive from a start with parallel spins.", "Band gap (r²SCAN+rVV10): 3.12 eV, indirect, from a point near k = (0.14, 0.24, 0.87) to Γ. The least direct gap is 3.22 eV, at Γ. Here k is in the reciprocal axes of the conventional cell."]}, "run_times": {"this_calculation": ["r²SCAN+rVV10 single point, 2 runs (8 atoms): 3 s (5×5×5 k-mesh, spin-polarised) and 3 s (9×9×9 k-mesh) on 4 vCPUs (AMD EPYC).", "r²SCAN+rVV10 relaxation (8 atoms, 5×5×5 k-mesh, 6 steps): 4 s on 4 vCPUs (AMD EPYC).", "r²SCAN+rVV10 single point with band energies, 4 runs (8 atoms, 162 k-points): from 2 s (bands at 15 k-points) to 4 s (bands at 95 k-points) on 4 vCPUs (AMD EPYC), summing to 12 s.", "Together these used 88 vCPU-seconds."]}}